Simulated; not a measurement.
{"formula": "SnB4O7", "space_group": "Pmn2_1", "property": "Seebeck coefficient against doping and temperature", "of": {"carriers": "electrons"}, "method": {"name": "Boltzmann equation at a constant relaxation time, on HSE06's bands with spin–orbit coupling, as our own script fitted them to its levels and r²SCAN's", "program": "The DFT code and BoltzTraP2 26.3.1", "known_error": "In our only tests with gaps over 1 eV in r²SCAN, on three oxides and TiCoSb, whose gaps reach 2.2 eV, it fell short of all 14 measured coefficients, typically by a third. Our checks add no k-points between the lines that a note describes, so a value can occasionally be off by several times what they show, above all where many bands cross near an edge, as in a supercell."}, "notes": ["Each mass is that of one parabolic band with as many electrons and the same conductivity or Seebeck coefficient.", "The values without an axis are for grains of all orientations side by side.", "While one sign of carrier conducts, the coefficient depends on how the relaxation time changes with energy, and not on its length. The second set of values has scattering in proportion to the density of states, which in doped crystals missed measurements by more, nearly always falling short, and sometimes had the wrong sign.", "The highest power factor is sought among the dopings of 10¹⁷ to 10²¹ per cm³ that give the coefficient the carriers' own sign, and leave the Fermi level within 0.5 eV of the gap.", "Doping only moves the Fermi level in the static crystal's bands, which is crude at 10²¹ per cm³. Phonon drag and polarons are left out, and whether the crystal can be so doped or so heated isn't calculated.", "The remaining notes are on the crystal's structure and ground state.", "The measured crystal that matches it was made under high pressure, and may be only metastable at normal pressure.", "The gap in r²SCAN is typically 20 to 30% too narrow, by our tests."], "structure": {"cell": {"a": 10.872, "b": 4.451, "c": 4.237}, "sites": [["Sn", "2a", 0, 0.1705, 0], ["B", "4b", 0.1227, 0.6721, 0.445], ["B", "4b", 0.2489, 0.8238, 0.9143], ["O", "2a", 0, 0.768, 0.3361], ["O", "4b", 0.1382, 0.7273, 0.7744], ["O", "4b", 0.143, 0.3591, 0.3645], ["O", "4b", 0.2189, 0.8713, 0.2684]], "relaxed_in": "r²SCAN", "starting_structure": "a measured one from the Crystallography Open Database"}, "values": {"net_doping_per_cm3": [1e+18, 1e+19, 1e+20, 1e+21], "seebeck_coefficient_microvolt_per_K": {"300 K": [-440, -246, -88, -16], "600 K": [-531, -334, -153, -36], "900 K": [-584, -387, -198, -56]}, "seebeck_coefficient_with_scattering_by_density_of_states_microvolt_per_K": {"300 K": [-393, -202, -57, 5], "600 K": [-480, -284, -108, 0], "900 K": [-530, -333, -146, -8]}, "seebeck_coefficient_by_axis_microvolt_per_K": {"a": {"300 K": [-441, -248, -90, -8], "600 K": [-533, -336, -155, -28], "900 K": [-586, -389, -200, -48]}, "b": {"300 K": [-439, -246, -88, -21], "600 K": [-530, -334, -152, -42], "900 K": [-584, -387, -198, -62]}, "c": {"300 K": [-439, -245, -87, -20], "600 K": [-529, -332, -151, -39], "900 K": [-582, -385, -196, -58]}}, "conductivity_over_relaxation_time_1e18_per_ohm_m_s": {"300 K": [0.042, 0.41, 3.9, 28], "600 K": [0.039, 0.39, 3.8, 27], "900 K": [0.037, 0.37, 3.6, 26]}, "conductivity_over_relaxation_time_by_axis_1e18_per_ohm_m_s": {"a": {"300 K": [0.045, 0.44, 4.3, 32], "600 K": [0.043, 0.43, 4.2, 30], "900 K": [0.041, 0.41, 4.0, 28]}, "b": {"300 K": [0.038, 0.38, 3.6, 25], "600 K": [0.036, 0.36, 3.4, 25], "900 K": [0.034, 0.34, 3.2, 24]}, "c": {"300 K": [0.042, 0.42, 3.9, 27], "600 K": [0.039, 0.39, 3.7, 26], "900 K": [0.037, 0.37, 3.5, 25]}}, "fermi_level_above_the_conduction_band_bottom_eV": {"300 K": [-0.07, 0.0, 0.11, 0.46], "600 K": [-0.19, -0.07, 0.09, 0.45], "900 K": [-0.34, -0.15, 0.05, 0.43]}, "conductivity_mass_in_electron_masses": {"300 K": [0.68, 0.68, 0.72, 1.0], "600 K": [0.71, 0.72, 0.75, 1.0], "900 K": [0.76, 0.76, 0.79, 1.1]}, "seebeck_mass_in_electron_masses": {"300 K": [0.66, 0.66, 0.67, 0.52], "600 K": [0.67, 0.67, 0.68, 0.6], "900 K": [0.67, 0.67, 0.68, 0.63]}, "highest_power_factor_over_relaxation_time_1e10_W_per_m_K2_s": {"300 K": 3.3, "600 K": 8.9, "900 K": 15}, "doping_at_that_power_factor_per_cm3": {"300 K": 4e+19, "600 K": 1e+20, "900 K": 2e+20}, "seebeck_coefficient_at_that_power_factor_microvolt_per_K": {"300 K": -135, "600 K": -140, "900 K": -148}, "gap_of_these_bands_eV": 4.75}, "ground_state": {"method": "r²SCAN", "program": "dft", "energy_above_hull_meV_per_atom": 0, "magnetic_order": "none"}, "notes_on_the_results": {"notes": ["The bands are r²SCAN's, corrected by a fit to HSE06's own levels at 38 k-points. Near the edges the fit misses a point that is left out of it by about 1 meV, on average.", "The bands have a gap of 4.75 eV, against a gap of 4.01 eV in r²SCAN with spin–orbit coupling.", "Within 0.3 eV of their bottom, the conduction bands have minima at Γ (one valley).", "The sums count the calculated bands' states within 1.2 eV of the band edges, with BoltzTraP2's limit on the Fermi function's argument (fd._FD_XMAX) set to 60. For the second set, our script finds the mean squared velocity at each energy in bins of 0.005 meV, on up to eight randomly shifted k-meshes.", "BoltzTraP2 interpolated the bands from 677 k-points that symmetry leaves distinct, and misses further points near the edges by about 1 meV. The crystal's lattice planes lie up to 10.9 Å apart, so each k-point near a band edge was put on a line of 16 across the zone, at right angles to those planes. As a check, the sums were repeated with lines of half as many, and with a Fourier series that is smoother from one line to the next, each time with other random shifts. That changes the given tables of Seebeck coefficients and conductivities by 4% or less, with a coefficient's size taken as at least 86 μV/K and at most 500."]}, "run_times": {"this_property": ["r²SCAN+SOC single point with band energies, 10 runs (24 atoms, 60 k-points): from 25 s (bands at 8 k-points) to 3.0 min (bands at 110 k-points) on 16 vCPUs, summing to 16 min.", "Gaussian-process model of a hybrid's correction to the bands, 3 runs: 1 s each on 4 vCPUs (AMD EPYC), summing to 3 s.", "HSE06+SOC single point with band energies, 2 runs (24 atoms, 18 k-points, light settings): 3.6 min (bands at 12 k-points) and 4.5 min (bands at 18 k-points) on 16 vCPUs (AMD EPYC).", "BoltzTraP2, band interpolation and Boltzmann transport, 3 runs (24 atoms, 8 bands): from 17 s (374 irreducible k-points) to 25 s (677 irreducible k-points) on 4 vCPUs (AMD EPYC), summing to 61 s.", "BoltzTraP2, band interpolation and search for valleys (24 atoms, 8 bands, 136 irreducible k-points): 3 s on 4 vCPUs (AMD EPYC).", "Together these used 6.5 vCPU-hours."]}}